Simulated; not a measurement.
{"formula": "ZrTi2Al", "space_group": "P4/mmm", "property": "Bader charges", "method": {"name": "r²SCAN, with Bader's analysis of the density", "program": "our DFT code", "known_error": "In our tests on over 100 crystals, our DFT code's and VASP's mean charges of an element differed by 0.01 e in the median, and by about 0.3 e at most, in perchlorates, where our DFT code's match a calculation with all the electrons."}, "notes": ["A Bader charge is not an oxidation state: in a salt it's usually smaller, and in an alloy it also counts how the atoms share the space.", "Our own script averages the atoms' charges, and gives any maximum of the density on a bond between two like atoms of a non-metal or metalloid to those atoms.", "Electrons between the atoms, as in an electride, count as an atom's unless the density has a maximum there.", "The remaining notes are on the crystal's structure and ground state.", "r²SCAN can give a metal moments that are too large, or that the real one lacks, and can choose the wrong order."], "caution": "The crystal's structure or ground state is in some doubt; see the notes after the results.", "structure": {"cell": {"a": 4.171, "c": 4.199}, "sites": [["Zr", "1a", 0, 0, 0], ["Ti", "2e", 0, 0.5, 0.5], ["Al", "1c", 0.5, 0.5, 0]], "relaxed_in": "r²SCAN", "starting_structure": "a calculated one from the Alexandria database"}, "values": {"mean_charges_e": {"Zr": 0.37, "Ti": 0.48, "Al": -1.33}, "mean_basin_volumes_Å3": {"Zr": 19.2, "Ti": 15.2, "Al": 23.4}}, "ground_state": {"method": "r²SCAN", "program": "our DFT code", "energy_above_hull_meV_per_atom": 36, "magnetic_order": "antiferromagnetic"}, "notes_on_the_results": {"notes": ["The remaining notes are on the crystal's structure and ground state.", "Another structure of this formula, one from OQMD in space group Cmcm, lies 12 meV per atom below the crystal."]}, "run_times": {"this_property": ["Our DFT code, r²SCAN single point with Bader charges (8 atoms, 1,440 k-points, spin-polarised): 24 s on 16 vCPUs (AMD EPYC)."]}}